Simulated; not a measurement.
{"material": "amorphous Hf₀.₉Sr₀.₁O₁.₉ on 4H-SiC", "family": "amorphous insulators on GaN and silicon carbide", "design": {"channel": "4H-SiC", "host": "Hf", "guest": "Sr", "share": 0.1, "nitrogen": 0}, "what": "one periodic stack of amorphous Hf₀.₉Sr₀.₁O₁.₉ and 4H-SiC(0001), with two interfaces", "formula": "Hf29Sr3C120H24O73Si120", "method": "Quenched from the melt with the learned potential PET-MAD, and partly relaxed in r²SCAN with the channel's inner planes held. The barriers use this stack's line-up, HSE06 edges for the channel, and dielectric-dependent PBE0 edges for the vibrating glass. The channel is two mirrored halves, whose backs are capped with hydrogen and face each other across a gap.", "check_against_measurements": {"summary": "Barriers for holes were compared with 18 photoemission values from three groups, mostly of simple oxides on GaN. A change of insulator within one group's values was 0.63 eV off, against 1.03 eV for predicting no change, but among the metal oxides alone it was hardly better than predicting no change. Barriers for electrons failed the same check (1.6 eV off, no better than no change), and oxynitrides, the interface's own dipole and the other properties are unchecked.", "properties": {"barrier for holes": {"bar": "missed, with an error in a change of 0.63 eV, where 0.5 was allowed and predicting no change gives 1.03", "least_change_taken_as_resolved": "0.65 eV"}}, "failed": {"barrier for electrons": "an error in a change of 1.63 eV, against a bar of 0.50 and 1.60 for predicting no change"}}, "known_limit": "Against 12 measured cases on GaN and SiC, ten of this method's conduction edges were within about 0.8 eV, as often high as low. MgO's was about 3 eV too low, and that of an oxide of Al and Ti 1.5 eV too high. So a change in the barrier for electrons between insulators was no better than predicting none.", "caveats": ["By our own rule, a cell is partly crystallised if its cations' strongest Bragg peak is over half a perfect crystal's. Glassy ones have 0.15 to 0.4 of it, and some lie between.", "The hybrid's gaps of these glasses can miss those of real films by about 2 eV either way. Silica's is 9.9 eV against a measured 8.9 (Afanas'ev and Stesmans, 2000), and MgO's barriers on GaN are 2.3 eV for holes and 0.1 for electrons, against a measured 1.2 and 2.8 (Supardan and colleagues, 2019)."], "against_photoemission": "This very pair wasn't compared. In the check's HfO₂ on 4H-SiC, the insulator's conduction edge over the channel's valence edge is 0.23 eV above one group's measured value, and the barrier for holes is 0.57 eV above one group's measured value. This design may miss by another amount.", "quench_ps": 13.8, "partly_crystallised": false, "strongest_bragg_peak_of_the_cations": 0.336, "barriers_ev": {"electrons": 0.797, "holes": 2.197}, "r2scan_gap_at_one_k_point_ev": 3.147, "largest_force_left_ev_angstrom": 0.27, "structure_from_learned_potential": {"lattice_angstrom": [[9.228, 5.328, 0.0], [-9.228, 5.328, 0.0], [0.0, 0.0, 43.577]], "sites_fractional": [["Si", 0.9992, 0.4997, 0.6284], ["Si", 0.1651, 0.8351, 0.6271], ["Si", 0.0034, 0.0066, 0.6282], ["Si", 0.1628, 0.3361, 0.6321], ["Si", 0.336, 0.6732, 0.6283], ["Si", 0.3336, 0.1697, 0.6301], ["Si", 0.499, 0.5006, 0.6299], ["Si", 0.6646, 0.8354, 0.6286], ["Si", 0.5006, 0.0037, 0.6271], ["Si", 0.6684, 0.3373, 0.6282], ["Si", 0.833, 0.672, 0.6288], ["Si", 0.8327, 0.1695, 0.6299], ["C", 0.1659, 0.6677, 0.6142], ["C", 0.3324, 0.0027, 0.6145], ["C", 0.1698, 0.1737, 0.6153], ["C", 0.3319, 0.5019, 0.6162], ["C", 0.501, 0.8374, 0.6135], ["C", 0.4995, 0.335, 0.6148], ["C", 0.665, 0.6682, 0.6147], ["C", 0.833, 0.0025, 0.6153], ["C", 0.6678, 0.1698, 0.614], ["C", 0.8348, 0.5048, 0.615], ["C", 0.9995, 0.8366, 0.6138], ["C", 0.999, 0.3341, 0.6146], ["Si", 0.1664, 0.6664, 0.5709], ["Si", 0.333, 0.0009, 0.571], ["Si", 0.1677, 0.1686, 0.5717], ["Si", 0.3327, 0.4997, 0.572], ["Si", 0.5003, 0.8338, 0.5706], ["Si", 0.4994, 0.3335, 0.5714], ["Si", 0.6662, 0.6667, 0.5713], ["Si", 0.8331, 0.0005, 0.5715], ["Si", 0.6672, 0.1673, 0.5709], ["Si", 0.8336, 0.5009, 0.5712], ["Si", 0.9996, 0.8337, 0.5708], ["Si", 0.0, 0.3332, 0.5714], ["C", 0.1667, 0.5, 0.5568], ["C", 0.3333, 0.8333, 0.5568], ["C", 0.1667, 1.0, 0.5568], ["C", 0.3333, 0.3333, 0.5568], ["C", 0.5, 0.6667, 0.5568], ["C", 0.5, 0.1667, 0.5568], ["C", 0.6667, 0.5, 0.5568], ["C", 0.8333, 0.8333, 0.5568], ["C", 0.6667, 1.0, 0.5568], ["C", 0.8333, 0.3333, 0.5568], ["C", 0.0, 0.6667, 0.5568], ["C", 0.0, 0.1667, 0.5568], ["Si", 0.1667, 0.5, 0.5133], ["Si", 0.3333, 0.8333, 0.5133], ["Si", 0.1667, 1.0, 0.5133], ["Si", 0.3333, 0.3333, 0.5133], ["Si", 0.5, 0.6667, 0.5133], ["Si", 0.5, 0.1667, 0.5133], ["Si", 0.6667, 0.5, 0.5133], ["Si", 0.8333, 0.8333, 0.5133], ["Si", 0.6667, 1.0, 0.5133], ["Si", 0.8333, 0.3333, 0.5133], ["Si", 0.0, 0.6667, 0.5133], ["Si", 0.0, 0.1667, 0.5133], ["C", 0.1667, 0.6667, 0.4988], ["C", 0.3333, 0.0, 0.4988], ["C", 0.1667, 0.1667, 0.4988], ["C", 0.3333, 0.5, 0.4988], ["C", 0.5, 0.8333, 0.4988], ["C", 0.5, 0.3333, 0.4988], ["C", 0.6667, 0.6667, 0.4988], ["C", 0.8333, 0.0, 0.4988], ["C", 0.6667, 0.1667, 0.4988], ["C", 0.8333, 0.5, 0.4988], ["C", 0.0, 0.8333, 0.4988], ["C", 0.0, 0.3333, 0.4988], ["Si", 0.1667, 0.6667, 0.4555], ["Si", 0.3333, 0.0, 0.4555], ["Si", 0.1667, 0.1667, 0.4555], ["Si", 0.3333, 0.5, 0.4555], ["Si", 0.5, 0.8333, 0.4555], ["Si", 0.5, 0.3333, 0.4555], ["Si", 0.6667, 0.6667, 0.4555], ["Si", 0.8333, 0.0, 0.4555], ["Si", 0.6667, 0.1667, 0.4555], ["Si", 0.8333, 0.5, 0.4555], ["Si", 0.0, 0.8333, 0.4555], ["Si", 0.0, 0.3333, 0.4555], ["C", 1.0, 0.5, 0.4412], ["C", 0.1667, 0.8333, 0.4412], ["C", 0.0, 0.0, 0.4412], ["C", 0.1667, 0.3333, 0.4412], ["C", 0.3333, 0.6667, 0.4412], ["C", 0.3333, 0.1667, 0.4412], ["C", 0.5, 0.5, 0.4412], ["C", 0.6667, 0.8333, 0.4412], ["C", 0.5, 1.0, 0.4412], ["C", 0.6667, 0.3333, 0.4412], ["C", 0.8333, 0.6667, 0.4412], ["C", 0.8333, 0.1667, 0.4412], ["Si", 1.0, 0.5, 0.3978], ["Si", 0.1667, 0.8333, 0.3978], ["Si", 0.0, 0.0, 0.3978], ["Si", 0.1667, 0.3333, 0.3978], ["Si", 0.3333, 0.6667, 0.3978], ["Si", 0.3333, 0.1667, 0.3978], ["Si", 0.5, 0.5, 0.3978], ["Si", 0.6667, 0.8333, 0.3978], ["Si", 0.5, 1.0, 0.3978], ["Si", 0.6667, 0.3333, 0.3978], ["Si", 0.8333, 0.6667, 0.3978], ["Si", 0.8333, 0.1667, 0.3978], ["C", 0.1667, 0.6667, 0.3833], ["C", 0.3333, 0.0, 0.3833], ["C", 0.1667, 0.1667, 0.3833], ["C", 0.3333, 0.5, 0.3833], ["C", 0.5, 0.8333, 0.3833], ["C", 0.5, 0.3333, 0.3833], ["C", 0.6667, 0.6667, 0.3833], ["C", 0.8333, 0.0, 0.3833], ["C", 0.6667, 0.1667, 0.3833], ["C", 0.8333, 0.5, 0.3833], ["C", 0.0, 0.8333, 0.3833], ["C", 0.0, 0.3333, 0.3833], ["H", 0.1667, 0.6667, 0.3587], ["H", 0.3333, 0.0, 0.3587], ["H", 0.1667, 0.1667, 0.3587], ["H", 0.3333, 0.5, 0.3587], ["H", 0.5, 0.8333, 0.3587], ["H", 0.5, 0.3333, 0.3587], ["H", 0.6667, 0.6667, 0.3587], ["H", 0.8333, 0.0, 0.3587], ["H", 0.6667, 0.1667, 0.3587], ["H", 0.8333, 0.5, 0.3587], ["H", 0.0, 0.8333, 0.3587], ["H", 0.0, 0.3333, 0.3587], ["Si", 0.9991, 0.4984, 0.9993], ["Si", 0.1677, 0.8291, 0.0003], ["Si", 0.9947, 0.9925, 0.0022], ["Si", 0.1684, 0.3296, 0.9995], ["Si", 0.331, 0.6606, 0.9989], ["Si", 0.3288, 0.1625, 0.0007], ["Si", 0.5021, 0.4998, 0.0006], ["Si", 0.6676, 0.8329, 0.9979], ["Si", 0.5046, 0.0033, 0.0007], ["Si", 0.6657, 0.331, 0.9998], ["Si", 0.8318, 0.6609, 0.0001], ["Si", 0.8339, 0.1671, 0.9995], ["C", 0.1668, 0.6636, 0.0143], ["C", 0.3333, 0.9979, 0.0143], ["C", 0.1638, 0.163, 0.015], ["C", 0.3336, 0.4971, 0.014], ["C", 0.4987, 0.8308, 0.0126], ["C", 0.498, 0.3303, 0.0139], ["C", 0.6674, 0.667, 0.0142], ["C", 0.8307, 0.9989, 0.0143], ["C", 0.6688, 0.1676, 0.015], ["C", 0.8325, 0.4957, 0.0146], ["C", 0.0002, 0.8279, 0.0144], ["C", 0.0027, 0.3329, 0.0132], ["Si", 0.1667, 0.6661, 0.0577], ["Si", 0.3332, 0.9996, 0.0578], ["Si", 0.1663, 0.1665, 0.0581], ["Si", 0.3332, 0.4996, 0.0576], ["Si", 0.4998, 0.8327, 0.057], ["Si", 0.4998, 0.3329, 0.0577], ["Si", 0.6668, 0.6671, 0.0575], ["Si", 0.8322, 0.9997, 0.0577], ["Si", 0.6673, 0.1671, 0.058], ["Si", 0.8332, 0.499, 0.0577], ["Si", 0.0001, 0.832, 0.0579], ["Si", 0.0005, 0.3334, 0.0573], ["C", 0.1667, 0.5, 0.0721], ["C", 0.3333, 0.8333, 0.0721], ["C", 0.1667, 1.0, 0.0721], ["C", 0.3333, 0.3333, 0.0721], ["C", 0.5, 0.6667, 0.0721], ["C", 0.5, 0.1667, 0.0721], ["C", 0.6667, 0.5, 0.0721], ["C", 0.8333, 0.8333, 0.0721], ["C", 0.6667, 1.0, 0.0721], ["C", 0.8333, 0.3333, 0.0721], ["C", 0.0, 0.6667, 0.0721], ["C", 0.0, 0.1667, 0.0721], ["Si", 0.1667, 0.5, 0.1156], ["Si", 0.3333, 0.8333, 0.1156], ["Si", 0.1667, 1.0, 0.1156], ["Si", 0.3333, 0.3333, 0.1156], ["Si", 0.5, 0.6667, 0.1156], ["Si", 0.5, 0.1667, 0.1156], ["Si", 0.6667, 0.5, 0.1156], ["Si", 0.8333, 0.8333, 0.1156], ["Si", 0.6667, 1.0, 0.1156], ["Si", 0.8333, 0.3333, 0.1156], ["Si", 0.0, 0.6667, 0.1156], ["Si", 0.0, 0.1667, 0.1156], ["C", 0.1667, 0.6667, 0.13], ["C", 0.3333, 0.0, 0.13], ["C", 0.1667, 0.1667, 0.13], ["C", 0.3333, 0.5, 0.13], ["C", 0.5, 0.8333, 0.13], ["C", 0.5, 0.3333, 0.13], ["C", 0.6667, 0.6667, 0.13], ["C", 0.8333, 0.0, 0.13], ["C", 0.6667, 0.1667, 0.13], ["C", 0.8333, 0.5, 0.13], ["C", 0.0, 0.8333, 0.13], ["C", 0.0, 0.3333, 0.13], ["Si", 0.1667, 0.6667, 0.1734], ["Si", 0.3333, 0.0, 0.1734], ["Si", 0.1667, 0.1667, 0.1734], ["Si", 0.3333, 0.5, 0.1734], ["Si", 0.5, 0.8333, 0.1734], ["Si", 0.5, 0.3333, 0.1734], ["Si", 0.6667, 0.6667, 0.1734], ["Si", 0.8333, 0.0, 0.1734], ["Si", 0.6667, 0.1667, 0.1734], ["Si", 0.8333, 0.5, 0.1734], ["Si", 0.0, 0.8333, 0.1734], ["Si", 0.0, 0.3333, 0.1734], ["C", 1.0, 0.5, 0.1877], ["C", 0.1667, 0.8333, 0.1877], ["C", 0.0, 0.0, 0.1877], ["C", 0.1667, 0.3333, 0.1877], ["C", 0.3333, 0.6667, 0.1877], ["C", 0.3333, 0.1667, 0.1877], ["C", 0.5, 0.5, 0.1877], ["C", 0.6667, 0.8333, 0.1877], ["C", 0.5, 1.0, 0.1877], ["C", 0.6667, 0.3333, 0.1877], ["C", 0.8333, 0.6667, 0.1877], ["C", 0.8333, 0.1667, 0.1877], ["Si", 1.0, 0.5, 0.2311], ["Si", 0.1667, 0.8333, 0.2311], ["Si", 0.0, 0.0, 0.2311], ["Si", 0.1667, 0.3333, 0.2311], ["Si", 0.3333, 0.6667, 0.2311], ["Si", 0.3333, 0.1667, 0.2311], ["Si", 0.5, 0.5, 0.2311], ["Si", 0.6667, 0.8333, 0.2311], ["Si", 0.5, 1.0, 0.2311], ["Si", 0.6667, 0.3333, 0.2311], ["Si", 0.8333, 0.6667, 0.2311], ["Si", 0.8333, 0.1667, 0.2311], ["C", 0.1667, 0.6667, 0.2456], ["C", 0.3333, 0.0, 0.2456], ["C", 0.1667, 0.1667, 0.2456], ["C", 0.3333, 0.5, 0.2456], ["C", 0.5, 0.8333, 0.2456], ["C", 0.5, 0.3333, 0.2456], ["C", 0.6667, 0.6667, 0.2456], ["C", 0.8333, 0.0, 0.2456], ["C", 0.6667, 0.1667, 0.2456], ["C", 0.8333, 0.5, 0.2456], ["C", 0.0, 0.8333, 0.2456], ["C", 0.0, 0.3333, 0.2456], ["H", 0.1667, 0.6667, 0.2701], ["H", 0.3333, 0.0, 0.2701], ["H", 0.1667, 0.1667, 0.2701], ["H", 0.3333, 0.5, 0.2701], ["H", 0.5, 0.8333, 0.2701], ["H", 0.5, 0.3333, 0.2701], ["H", 0.6667, 0.6667, 0.2701], ["H", 0.8333, 0.0, 0.2701], ["H", 0.6667, 0.1667, 0.2701], ["H", 0.8333, 0.5, 0.2701], ["H", 0.0, 0.8333, 0.2701], ["H", 0.0, 0.3333, 0.2701], ["O", 0.4453, 0.3203, 0.8402], ["O", 0.4916, 0.137, 0.9032], ["Hf", 0.3974, 0.4353, 0.8074], ["Hf", 0.6489, 0.6575, 0.6965], ["O", 0.2012, 0.7207, 0.7772], ["Hf", 0.3557, 0.2063, 0.8789], ["O", 0.1822, 0.3189, 0.9609], ["O", 0.6423, 0.0171, 0.91], ["O", 0.8457, 0.5865, 0.8446], ["O", 0.8718, 0.8514, 0.8347], ["O", 0.5084, 0.3, 0.7283], ["O", 0.7202, 0.2617, 0.782], ["O", 0.0906, 0.9756, 0.7331], ["O", 0.6702, 0.3353, 0.6655], ["Hf", 0.1672, 0.6656, 0.6924], ["O", 0.0064, 0.5108, 0.9616], ["O", 0.6465, 0.8286, 0.6664], ["O", 0.5757, 0.9999, 0.825], ["O", 0.0201, 0.0121, 0.6651], ["O", 0.8856, 0.5997, 0.776], ["Hf", 0.7087, 0.4174, 0.7503], ["Hf", 0.3549, 0.4767, 0.9283], ["O", 0.2027, 0.2796, 0.8996], ["Hf", 0.6205, 0.0529, 0.7642], ["Hf", 0.6756, 0.5183, 0.9318], ["O", 0.449, 0.08, 0.7837], ["O", 0.3306, 0.8396, 0.9081], ["O", 0.6296, 0.866, 0.8671], ["Hf", 0.871, 0.4424, 0.8701], ["O", 0.1492, 0.0932, 0.857], ["Hf", 0.783, 0.6566, 0.809], ["O", 0.9184, 0.1108, 0.8359], ["O", 0.7021, 0.9766, 0.7288], ["O", 0.7549, 0.4119, 0.9085], ["O", 0.833, 0.6888, 0.6666], ["Hf", 0.3442, 0.8923, 0.8067], ["Hf", 0.0566, 0.7921, 0.7626], ["O", 0.1466, 0.3346, 0.6695], ["O", 0.4974, 0.6893, 0.719], ["O", 0.2049, 0.0298, 0.9104], ["Hf", 0.0099, 0.8633, 0.6931], ["O", 0.3428, 0.4916, 0.7679], ["Hf", 0.1162, 0.1231, 0.9362], ["Hf", 0.4967, 0.9643, 0.8734], ["O", 0.0378, 0.712, 0.7192], ["O", 0.3233, 0.7856, 0.8475], ["Hf", 0.3514, 0.0003, 0.9361], ["O", 0.5388, 0.0638, 0.7225], ["Hf", 0.5637, 0.2336, 0.8178], ["O", 0.7156, 0.2774, 0.8475], ["O", 0.9865, 0.9809, 0.965], ["O", 0.4912, 0.6651, 0.9112], ["Hf", 0.9623, 0.3188, 0.6996], ["Hf", 0.1569, 0.6469, 0.9328], ["Hf", 0.6818, 0.8397, 0.9148], ["O", 0.6725, 0.8383, 0.9606], ["Hf", 0.0681, 0.0398, 0.8162], ["O", 0.3449, 0.1693, 0.6684], ["Hf", 0.8895, 0.992, 0.7445], ["O", 0.1562, 0.51, 0.7213], ["O", 0.8204, 0.6427, 0.9634], ["O", 0.5153, 0.0296, 0.9633], ["O", 0.7001, 0.5745, 0.7297], ["O", 0.2067, 0.5176, 0.9072], ["O", 0.5041, 0.0108, 0.665], ["O", 0.0376, 0.4215, 0.8482], ["O", 0.6619, 0.3316, 0.9618], ["O", 0.313, 0.6351, 0.9611], ["O", 0.6025, 0.4323, 0.7937], ["Hf", 0.7049, 0.9005, 0.8248], ["O", 0.0067, 0.4972, 0.6667], ["O", 0.8214, 0.3514, 0.7237], ["O", 0.0549, 0.627, 0.8911], ["O", 0.3339, 0.8039, 0.7188], ["O", 0.7625, 0.7036, 0.9075], ["O", 0.4013, 0.0657, 0.8479], ["O", 0.6088, 0.6849, 0.8106], ["O", 0.9358, 0.0343, 0.9057], ["O", 0.1833, 0.8248, 0.9615], ["O", 0.8294, 0.8436, 0.7117], ["O", 0.4705, 0.3881, 0.9082], ["Hf", 0.3361, 0.6613, 0.7514], ["Hf", 0.5324, 0.8863, 0.6982], ["O", 0.797, 0.036, 0.783], ["O", 0.1599, 0.9164, 0.8032], ["O", 0.3256, 0.5102, 0.8397], ["O", 0.1931, 0.2396, 0.7995], ["Hf", 0.2239, 0.5847, 0.864], ["Hf", 0.0027, 0.2002, 0.8766], ["Hf", 0.519, 0.1947, 0.6925], ["O", 0.5058, 0.5015, 0.6676], ["O", 0.8303, 0.1794, 0.9622], ["O", 0.9124, 0.8604, 0.7785], ["O", 0.8887, 0.2758, 0.8979], ["Hf", 0.72, 0.2128, 0.9298], ["O", 0.3064, 0.1436, 0.9627], ["O", 0.1533, 0.8263, 0.6652], ["O", 0.8353, 0.1782, 0.6674], ["Sr", 0.278, 0.3167, 0.7158], ["Sr", 0.9904, 0.8225, 0.8806], ["Sr", 0.9718, 0.306, 0.7955], ["O", 0.0047, 0.2021, 0.7311], ["O", 0.4763, 0.8413, 0.777], ["O", 0.3413, 0.6993, 0.6655], ["O", 0.5058, 0.5006, 0.9626]]}, "structure_after_r2scan": {"lattice_angstrom": [[9.228, 5.328, 0.0], [-9.228, 5.328, 0.0], [0.0, 0.0, 43.577]], "sites_fractional": [["Si", 0.9997, 0.4989, 0.6284], ["Si", 0.1652, 0.834, 0.6272], ["Si", 0.0037, 0.0056, 0.6283], ["Si", 0.1633, 0.335, 0.6318], ["Si", 0.3364, 0.6725, 0.6284], ["Si", 0.3338, 0.1688, 0.6301], ["Si", 0.4993, 0.4998, 0.63], ["Si", 0.665, 0.8346, 0.6287], ["Si", 0.5008, 0.0028, 0.6271], ["Si", 0.6682, 0.3359, 0.6283], ["Si", 0.8331, 0.671, 0.6289], ["Si", 0.8327, 0.1687, 0.6296], ["C", 0.1663, 0.6671, 0.6142], ["C", 0.3325, 0.0018, 0.6146], ["C", 0.1699, 0.1724, 0.6153], ["C", 0.3325, 0.5015, 0.6163], ["C", 0.5014, 0.8368, 0.6136], ["C", 0.4998, 0.3344, 0.6149], ["C", 0.6652, 0.6675, 0.6148], ["C", 0.8334, 0.0016, 0.6154], ["C", 0.6677, 0.169, 0.614], ["C", 0.8348, 0.5039, 0.6152], ["C", 0.9997, 0.8358, 0.6139], ["C", 0.9992, 0.3335, 0.6146], ["Si", 0.1664, 0.6663, 0.5709], ["Si", 0.333, 0.0006, 0.5711], ["Si", 0.1678, 0.1684, 0.5717], ["Si", 0.3328, 0.4996, 0.572], ["Si", 0.5004, 0.8338, 0.5707], ["Si", 0.4994, 0.3333, 0.5715], ["Si", 0.6662, 0.6666, 0.5714], ["Si", 0.8332, 0.0003, 0.5715], ["Si", 0.6672, 0.1671, 0.571], ["Si", 0.8336, 0.5007, 0.5713], ["Si", 0.9996, 0.8335, 0.5709], ["Si", 0.0, 0.3331, 0.5714], ["C", 0.1667, 0.5, 0.5568], ["C", 0.3333, 0.8333, 0.5568], ["C", 0.1667, 1.0, 0.5568], ["C", 0.3333, 0.3333, 0.5568], ["C", 0.5, 0.6667, 0.5568], ["C", 0.5, 0.1667, 0.5568], ["C", 0.6667, 0.5, 0.5568], ["C", 0.8333, 0.8333, 0.5568], ["C", 0.6667, 1.0, 0.5568], ["C", 0.8333, 0.3333, 0.5568], ["C", 0.0, 0.6667, 0.5568], ["C", 0.0, 0.1667, 0.5568], ["Si", 0.1667, 0.5, 0.5133], ["Si", 0.3333, 0.8333, 0.5133], ["Si", 0.1667, 1.0, 0.5133], ["Si", 0.3333, 0.3333, 0.5133], ["Si", 0.5, 0.6667, 0.5133], ["Si", 0.5, 0.1667, 0.5133], ["Si", 0.6667, 0.5, 0.5133], ["Si", 0.8333, 0.8333, 0.5133], ["Si", 0.6667, 1.0, 0.5133], ["Si", 0.8333, 0.3333, 0.5133], ["Si", 0.0, 0.6667, 0.5133], ["Si", 0.0, 0.1667, 0.5133], ["C", 0.1667, 0.6667, 0.4988], ["C", 0.3333, 0.0, 0.4988], ["C", 0.1667, 0.1667, 0.4988], ["C", 0.3333, 0.5, 0.4988], ["C", 0.5, 0.8333, 0.4988], ["C", 0.5, 0.3333, 0.4988], ["C", 0.6667, 0.6667, 0.4988], ["C", 0.8333, 0.0, 0.4988], ["C", 0.6667, 0.1667, 0.4988], ["C", 0.8333, 0.5, 0.4988], ["C", 0.0, 0.8333, 0.4988], ["C", 0.0, 0.3333, 0.4988], ["Si", 0.1667, 0.6667, 0.4555], ["Si", 0.3333, 0.0, 0.4555], ["Si", 0.1667, 0.1667, 0.4555], ["Si", 0.3333, 0.5, 0.4555], ["Si", 0.5, 0.8333, 0.4555], ["Si", 0.5, 0.3333, 0.4555], ["Si", 0.6667, 0.6667, 0.4555], ["Si", 0.8333, 0.0, 0.4555], ["Si", 0.6667, 0.1667, 0.4555], ["Si", 0.8333, 0.5, 0.4555], ["Si", 0.0, 0.8333, 0.4555], ["Si", 0.0, 0.3333, 0.4555], ["C", 1.0, 0.5, 0.4412], ["C", 0.1667, 0.8333, 0.4412], ["C", 0.0, 0.0, 0.4412], ["C", 0.1667, 0.3333, 0.4412], ["C", 0.3333, 0.6667, 0.4412], ["C", 0.3333, 0.1667, 0.4412], ["C", 0.5, 0.5, 0.4412], ["C", 0.6667, 0.8333, 0.4412], ["C", 0.5, 1.0, 0.4412], ["C", 0.6667, 0.3333, 0.4412], ["C", 0.8333, 0.6667, 0.4412], ["C", 0.8333, 0.1667, 0.4412], ["Si", 1.0, 0.5, 0.3978], ["Si", 0.1667, 0.8333, 0.3978], ["Si", 0.0, 0.0, 0.3978], ["Si", 0.1667, 0.3333, 0.3978], ["Si", 0.3333, 0.6667, 0.3978], ["Si", 0.3333, 0.1667, 0.3978], ["Si", 0.5, 0.5, 0.3978], ["Si", 0.6667, 0.8333, 0.3978], ["Si", 0.5, 1.0, 0.3978], ["Si", 0.6667, 0.3333, 0.3978], ["Si", 0.8333, 0.6667, 0.3978], ["Si", 0.8333, 0.1667, 0.3978], ["C", 0.1667, 0.6667, 0.3833], ["C", 0.3333, 0.0, 0.3833], ["C", 0.1667, 0.1667, 0.3833], ["C", 0.3333, 0.5, 0.3833], ["C", 0.5, 0.8333, 0.3833], ["C", 0.5, 0.3333, 0.3833], ["C", 0.6667, 0.6667, 0.3833], ["C", 0.8333, 0.0, 0.3833], ["C", 0.6667, 0.1667, 0.3833], ["C", 0.8333, 0.5, 0.3833], ["C", 0.0, 0.8333, 0.3833], ["C", 0.0, 0.3333, 0.3833], ["H", 0.1667, 0.6667, 0.3587], ["H", 0.3333, 0.0, 0.3587], ["H", 0.1667, 0.1667, 0.3587], ["H", 0.3333, 0.5, 0.3587], ["H", 0.5, 0.8333, 0.3587], ["H", 0.5, 0.3333, 0.3587], ["H", 0.6667, 0.6667, 0.3587], ["H", 0.8333, 0.0, 0.3587], ["H", 0.6667, 0.1667, 0.3587], ["H", 0.8333, 0.5, 0.3587], ["H", 0.0, 0.8333, 0.3587], ["H", 0.0, 0.3333, 0.3587], ["Si", 0.9988, 0.4984, 0.9993], ["Si", 0.1677, 0.8291, 0.0003], ["Si", 0.9946, 0.9928, 0.0019], ["Si", 0.1682, 0.3294, 0.9996], ["Si", 0.3308, 0.6603, 0.999], ["Si", 0.3284, 0.1621, 0.0007], ["Si", 0.5018, 0.4994, 0.0006], ["Si", 0.6675, 0.8328, 0.9981], ["Si", 0.5043, 0.0032, 0.0007], ["Si", 0.6654, 0.331, 0.9998], ["Si", 0.831, 0.6608, 0.0001], ["Si", 0.8332, 0.1669, 0.9996], ["C", 0.1666, 0.6636, 0.0143], ["C", 0.3333, 0.9978, 0.0144], ["C", 0.1635, 0.1626, 0.015], ["C", 0.3336, 0.4969, 0.0141], ["C", 0.4986, 0.8309, 0.0126], ["C", 0.4977, 0.33, 0.0139], ["C", 0.667, 0.6667, 0.0143], ["C", 0.8308, 0.9989, 0.0143], ["C", 0.6684, 0.1674, 0.0151], ["C", 0.8324, 0.4959, 0.0146], ["C", 0.9999, 0.828, 0.0142], ["C", 0.0023, 0.3328, 0.0132], ["Si", 0.1666, 0.6661, 0.0576], ["Si", 0.3332, 0.9994, 0.0578], ["Si", 0.1661, 0.1663, 0.058], ["Si", 0.3332, 0.4994, 0.0576], ["Si", 0.4997, 0.8326, 0.057], ["Si", 0.4996, 0.3326, 0.0576], ["Si", 0.6667, 0.667, 0.0575], ["Si", 0.8323, 0.9998, 0.0576], ["Si", 0.6673, 0.1671, 0.0579], ["Si", 0.8332, 0.4989, 0.0576], ["Si", 1.0, 0.8318, 0.0577], ["Si", 0.0005, 0.3333, 0.0572], ["C", 0.1667, 0.5, 0.0721], ["C", 0.3333, 0.8333, 0.0721], ["C", 0.1667, 1.0, 0.0721], ["C", 0.3333, 0.3333, 0.0721], ["C", 0.5, 0.6667, 0.0721], ["C", 0.5, 0.1667, 0.0721], ["C", 0.6667, 0.5, 0.0721], ["C", 0.8333, 0.8333, 0.0721], ["C", 0.6667, 1.0, 0.0721], ["C", 0.8333, 0.3333, 0.0721], ["C", 0.0, 0.6667, 0.0721], ["C", 0.0, 0.1667, 0.0721], ["Si", 0.1667, 0.5, 0.1156], ["Si", 0.3333, 0.8333, 0.1156], ["Si", 0.1667, 1.0, 0.1156], ["Si", 0.3333, 0.3333, 0.1156], ["Si", 0.5, 0.6667, 0.1156], ["Si", 0.5, 0.1667, 0.1156], ["Si", 0.6667, 0.5, 0.1156], ["Si", 0.8333, 0.8333, 0.1156], ["Si", 0.6667, 1.0, 0.1156], ["Si", 0.8333, 0.3333, 0.1156], ["Si", 0.0, 0.6667, 0.1156], ["Si", 0.0, 0.1667, 0.1156], ["C", 0.1667, 0.6667, 0.13], ["C", 0.3333, 0.0, 0.13], ["C", 0.1667, 0.1667, 0.13], ["C", 0.3333, 0.5, 0.13], ["C", 0.5, 0.8333, 0.13], ["C", 0.5, 0.3333, 0.13], ["C", 0.6667, 0.6667, 0.13], ["C", 0.8333, 0.0, 0.13], ["C", 0.6667, 0.1667, 0.13], ["C", 0.8333, 0.5, 0.13], ["C", 0.0, 0.8333, 0.13], ["C", 0.0, 0.3333, 0.13], ["Si", 0.1667, 0.6667, 0.1734], ["Si", 0.3333, 0.0, 0.1734], ["Si", 0.1667, 0.1667, 0.1734], ["Si", 0.3333, 0.5, 0.1734], ["Si", 0.5, 0.8333, 0.1734], ["Si", 0.5, 0.3333, 0.1734], ["Si", 0.6667, 0.6667, 0.1734], ["Si", 0.8333, 0.0, 0.1734], ["Si", 0.6667, 0.1667, 0.1734], ["Si", 0.8333, 0.5, 0.1734], ["Si", 0.0, 0.8333, 0.1734], ["Si", 0.0, 0.3333, 0.1734], ["C", 1.0, 0.5, 0.1877], ["C", 0.1667, 0.8333, 0.1877], ["C", 0.0, 0.0, 0.1877], ["C", 0.1667, 0.3333, 0.1877], ["C", 0.3333, 0.6667, 0.1877], ["C", 0.3333, 0.1667, 0.1877], ["C", 0.5, 0.5, 0.1877], ["C", 0.6667, 0.8333, 0.1877], ["C", 0.5, 1.0, 0.1877], ["C", 0.6667, 0.3333, 0.1877], ["C", 0.8333, 0.6667, 0.1877], ["C", 0.8333, 0.1667, 0.1877], ["Si", 1.0, 0.5, 0.2311], ["Si", 0.1667, 0.8333, 0.2311], ["Si", 0.0, 0.0, 0.2311], ["Si", 0.1667, 0.3333, 0.2311], ["Si", 0.3333, 0.6667, 0.2311], ["Si", 0.3333, 0.1667, 0.2311], ["Si", 0.5, 0.5, 0.2311], ["Si", 0.6667, 0.8333, 0.2311], ["Si", 0.5, 1.0, 0.2311], ["Si", 0.6667, 0.3333, 0.2311], ["Si", 0.8333, 0.6667, 0.2311], ["Si", 0.8333, 0.1667, 0.2311], ["C", 0.1667, 0.6667, 0.2456], ["C", 0.3333, 0.0, 0.2456], ["C", 0.1667, 0.1667, 0.2456], ["C", 0.3333, 0.5, 0.2456], ["C", 0.5, 0.8333, 0.2456], ["C", 0.5, 0.3333, 0.2456], ["C", 0.6667, 0.6667, 0.2456], ["C", 0.8333, 0.0, 0.2456], ["C", 0.6667, 0.1667, 0.2456], ["C", 0.8333, 0.5, 0.2456], ["C", 0.0, 0.8333, 0.2456], ["C", 0.0, 0.3333, 0.2456], ["H", 0.1667, 0.6667, 0.2701], ["H", 0.3333, 0.0, 0.2701], ["H", 0.1667, 0.1667, 0.2701], ["H", 0.3333, 0.5, 0.2701], ["H", 0.5, 0.8333, 0.2701], ["H", 0.5, 0.3333, 0.2701], ["H", 0.6667, 0.6667, 0.2701], ["H", 0.8333, 0.0, 0.2701], ["H", 0.6667, 0.1667, 0.2701], ["H", 0.8333, 0.5, 0.2701], ["H", 0.0, 0.8333, 0.2701], ["H", 0.0, 0.3333, 0.2701], ["O", 0.4391, 0.3199, 0.8388], ["O", 0.4925, 0.1381, 0.9035], ["Hf", 0.4228, 0.4643, 0.8089], ["Hf", 0.6507, 0.6551, 0.6964], ["O", 0.2024, 0.719, 0.7768], ["Hf", 0.3536, 0.2062, 0.8782], ["O", 0.1827, 0.3187, 0.9612], ["O", 0.6415, 0.0165, 0.9103], ["O", 0.8541, 0.5887, 0.8441], ["O", 0.865, 0.8452, 0.8346], ["O", 0.5134, 0.2984, 0.7283], ["O", 0.7178, 0.2581, 0.7818], ["O", 0.0907, 0.9729, 0.7332], ["O", 0.6699, 0.3329, 0.6657], ["Hf", 0.1683, 0.6642, 0.6925], ["O", 0.0061, 0.5107, 0.9617], ["O", 0.6477, 0.8267, 0.6666], ["O", 0.574, 0.9984, 0.8255], ["O", 0.0201, 0.0102, 0.6653], ["O", 0.8897, 0.5964, 0.7761], ["Hf", 0.714, 0.4167, 0.75], ["Hf", 0.3551, 0.4755, 0.9283], ["O", 0.2006, 0.2791, 0.8997], ["Hf", 0.6197, 0.0491, 0.7642], ["Hf", 0.6753, 0.5191, 0.9316], ["O", 0.4472, 0.0763, 0.7841], ["O", 0.3303, 0.8395, 0.9082], ["O", 0.6249, 0.8624, 0.8677], ["Hf", 0.8694, 0.439, 0.8701], ["O", 0.1461, 0.0956, 0.8565], ["Hf", 0.7872, 0.6544, 0.8087], ["O", 0.9056, 0.1013, 0.8372], ["O", 0.7022, 0.9721, 0.7291], ["O", 0.7555, 0.4131, 0.9084], ["O", 0.8333, 0.687, 0.6668], ["Hf", 0.3416, 0.8885, 0.8066], ["Hf", 0.058, 0.7896, 0.7623], ["O", 0.1469, 0.3329, 0.6693], ["O", 0.4995, 0.6877, 0.7193], ["O", 0.2057, 0.0308, 0.9099], ["Hf", 0.0103, 0.8615, 0.693], ["O", 0.3429, 0.4915, 0.7699], ["Hf", 0.117, 0.124, 0.9361], ["Hf", 0.4961, 0.9651, 0.8735], ["O", 0.0389, 0.7102, 0.7191], ["O", 0.3215, 0.7854, 0.8475], ["Hf", 0.3521, 0.0016, 0.9359], ["O", 0.5407, 0.0615, 0.7225], ["Hf", 0.5605, 0.2327, 0.8174], ["O", 0.7087, 0.2769, 0.8481], ["O", 0.9874, 0.9824, 0.9648], ["O", 0.4959, 0.6641, 0.9124], ["Hf", 0.9649, 0.3161, 0.6987], ["Hf", 0.1577, 0.6471, 0.9333], ["Hf", 0.6839, 0.8411, 0.9152], ["O", 0.6735, 0.8384, 0.9609], ["Hf", 0.0614, 0.0333, 0.8158], ["O", 0.3456, 0.1681, 0.6684], ["Hf", 0.8905, 0.99, 0.7447], ["O", 0.1597, 0.5088, 0.7214], ["O", 0.819, 0.6424, 0.9633], ["O", 0.5146, 0.0301, 0.9633], ["O", 0.6991, 0.5729, 0.7303], ["O", 0.2115, 0.5215, 0.9074], ["O", 0.5049, 0.0094, 0.6651], ["O", 0.0361, 0.4173, 0.8484], ["O", 0.6615, 0.3318, 0.9619], ["O", 0.3124, 0.6346, 0.9614], ["O", 0.6099, 0.4356, 0.794], ["Hf", 0.7035, 0.9011, 0.8258], ["O", 0.0089, 0.4963, 0.6667], ["O", 0.8276, 0.353, 0.7236], ["O", 0.054, 0.6237, 0.8912], ["O", 0.3354, 0.8024, 0.719], ["O", 0.7653, 0.7053, 0.9075], ["O", 0.4005, 0.0676, 0.8483], ["O", 0.6044, 0.6757, 0.8118], ["O", 0.9344, 0.0335, 0.9058], ["O", 0.1849, 0.8255, 0.9616], ["O", 0.8301, 0.8404, 0.7121], ["O", 0.4699, 0.3877, 0.9077], ["Hf", 0.3377, 0.6589, 0.7511], ["Hf", 0.5335, 0.8841, 0.698], ["O", 0.7951, 0.0308, 0.7832], ["O", 0.158, 0.9124, 0.8033], ["O", 0.3261, 0.5117, 0.8411], ["O", 0.1608, 0.2226, 0.7971], ["Hf", 0.2201, 0.5847, 0.8643], ["Hf", 0.0012, 0.1979, 0.8762], ["Hf", 0.519, 0.1914, 0.6922], ["O", 0.5059, 0.5001, 0.6677], ["O", 0.8291, 0.1787, 0.9623], ["O", 0.9098, 0.8526, 0.7783], ["O", 0.8874, 0.2738, 0.8979], ["Hf", 0.7197, 0.2133, 0.9299], ["O", 0.3047, 0.142, 0.9627], ["O", 0.1534, 0.8238, 0.6653], ["O", 0.8347, 0.1764, 0.6672], ["Sr", 0.2788, 0.3132, 0.7155], ["Sr", 0.991, 0.8213, 0.8801], ["Sr", 0.9784, 0.304, 0.7944], ["O", 0.0046, 0.198, 0.7301], ["O", 0.4769, 0.8383, 0.7774], ["O", 0.3419, 0.698, 0.6657], ["O", 0.505, 0.4991, 0.9627]]}, "definitions": "The barrier for holes is the channel's valence edge less the insulator's, and that for electrons is the insulator's conduction edge less the channel's. By our own rule, the glass's valence edge passes over one filled level for every 20 anions, which in oxides usually puts it 0.2 to 0.7 eV under the highest, and with nitrogen can put it further. Its conduction edge passes over up to as many empty levels that are spread over fewer than ten atoms.", "run_times": ["r²SCAN and HSE06 on the channel's crystal (8 atoms): 8 s on 16 vCPUs (Intel Xeon).", "melt, quench and vibrations of the glass with PET-MAD, 6 runs (99 atoms): 795 to 2,281 s each on 4 vCPUs (AMD EPYC, Intel Xeon).", "r²SCAN relaxation of the glass in the DFT code, 6 runs (99 atoms): 167 to 501 s each on 16 vCPUs (AMD EPYC, Intel Xeon).", "levels of the glass in the DFT code, once with HSE06 and twice with dielectric-dependent PBE0, 6 runs (99 atoms): 521 to 1,054 s each on 16 vCPUs (AMD EPYC).", "melt and quench of the insulator on the channel with PET-MAD, 10 runs (273 atoms): 629 to 1,533 s each on 16 vCPUs (AMD EPYC, Intel Xeon).", "r²SCAN relaxation of the stack in the DFT code, 10 runs (369 atoms): 225 to 773 s each on 16 vCPUs (AMD EPYC)."]}